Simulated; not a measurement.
{"formula": "Sc4FeSb", "space_group": "C2/c", "property": "orbital make-up of the electronic states", "method": {"name": "r²SCAN, with Löwdin's projections of the states", "program": "our DFT code", "known_error": "In our tests on 61 crystals, our DFT code and VASP agreed within 0.05 eV on a centre and 1 point on a share nine times in ten, but another choice of orbitals often changes a share by 10 to 60% of itself, and typically moves a centre by 0.1 eV, or by 0.3 for an early metal's d and 0.7 for a metal's p."}, "notes": ["Our DFT code projects the states on free atoms' orbitals, made orthogonal by Löwdin's method, and our own script averages over energy, so counts and shares are approximate.", "A shell's centre is the mean energy of the middle 80% of its filled states, over all its element's atoms, and its marks are the means around their 10% and 90% points. Its count includes its share of the bonds, so a formally empty shell has one too.", "Energies are from the Fermi level, and states are counted down to −12 eV, or −17 for Sc 3d, Sb 5s and Sb 5p. A shell may have gaps between its marks, so its centre is a mean and needn't be a level. Weight in a distant band can pull a mark far out, and the centre too.", "Densities of states are of both spins, and are converged to about 5%, except beside narrow peaks and in dips. Those at the Fermi level are averaged over about 0.1 eV, so beside a steep edge they take in its tail.", "The rest of the states lies in shells that aren't named, such as most elements' outer s, or in no orbital, as between the atoms. Most metals' empty p shells aren't projected on, so their neighbours' counts and shares take in part of that weight.", "The d shell of Sc is wide enough to take in part of the neighbours' states, so its weight in the filled states and at the Fermi level can be too high.", "These states are calculated without spin–orbit coupling, which would split Sb 5p.", "The remaining notes are on the crystal's structure and ground state.", "r²SCAN puts the magnetic metals Cr, Fe and Co too low in energy beside many of their compounds, so one that has been made can seem unstable, most of all where that element is among its competing phases.", "r²SCAN can give a metal moments that are too large, or that the real one lacks, and can choose the wrong order."], "values": {"filled_shells": {"Sc 3d": {"electrons_per_atom": 1.9, "centre_eV": -1.47, "lower_mark_eV": -3.7, "upper_mark_eV": -0.3}, "Fe 3d": {"electrons_per_atom": 6.9, "centre_eV": -2.23, "lower_mark_eV": -3.1, "upper_mark_eV": -0.8}, "Sb 5s": {"electrons_per_atom": 1.6, "centre_eV": -10.05, "lower_mark_eV": -10.4, "upper_mark_eV": -7.9}, "Sb 5p": {"electrons_per_atom": 4.1, "centre_eV": -3.34, "lower_mark_eV": -4.6, "upper_mark_eV": -1.6}}, "states_at_the_fermi_level_per_eV_per_atom": 0.56, "mean_states_per_eV_per_atom_in_ranges_from_the_fermi_level": {"−1.5 to 0 eV": 0.86, "−0.3 to 0 eV": 0.71, "0 to 0.3 eV": 0.69, "0 to 1.5 eV": 1.13}, "shares_at_the_fermi_level_percent": {"Sc 3d": 67, "Fe 3d": 13, "Sb 5p": 3, "the rest": 17}, "states_at_the_fermi_level_per_eV_per_atom_of_its_element": {"Sc 3d": 0.56, "Fe 3d": 0.43, "Sb 5s": 0.01, "Sb 5p": 0.092}}, "structure": {"cell": {"a": 8.254, "b": 12.534, "c": 5.522, "beta": 112.66}, "sites": [["Sc", "8f", 0.1082, 0.1699, 0.0658], ["Sc", "8f", 0.2201, 0.4267, 0.3508], ["Fe", "4e", 0, -0.0001, 0.25], ["Sb", "4e", 0, 0.627, 0.25]], "relaxed_in": "r²SCAN", "starting_structure": "a calculated one from the Alexandria database"}, "ground_state": {"method": "r²SCAN", "program": "our DFT code", "energy_above_hull_meV_per_atom": 80, "magnetic_order": "ferrimagnetic"}, "notes_on_the_results": {"notes": ["Within 1.5 eV of the Fermi level the density of states, per eV and atom and averaged over about 0.1 eV, is highest (1.40) at +1.05 eV. Within 1.5 eV of the Fermi level it is lowest (0.54) at +0.05 eV."]}, "run_times": {"this_property": ["Our DFT code, r²SCAN single point with density of states (12 atoms, 252 k-points, 1,300-point k-mesh for the density of states, spin-polarised): 2.4 min on 16 vCPUs (AMD EPYC)."]}}